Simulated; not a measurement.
{"formula": "GdPd2Si2", "space_group": "I4/mmm", "property": "orbital make-up of the electronic states", "method": {"name": "r²SCAN, with Löwdin's projections of the states", "program": "our DFT code", "known_error": "In our tests on 61 crystals, our DFT code and VASP agreed within 0.05 eV on a centre and 1 point on a share nine times in ten, but another choice of orbitals often changes a share by 10 to 60% of itself, and typically moves a centre by 0.1 eV, or by 0.3 for an early metal's d and 0.7 for a metal's p."}, "notes": ["Our DFT code projects the states on free atoms' orbitals, made orthogonal by Löwdin's method, and our own script averages over energy, so counts and shares are approximate.", "A shell's centre is the mean energy of the middle 80% of its filled states, over all its element's atoms, and its marks are the means around their 10% and 90% points. Its count includes its share of the bonds, so a formally empty shell has one too.", "r²SCAN puts Gd's filled 4f states about 3 eV too high, and its empty ones too low.", "Energies are from the Fermi level, and states are counted down to −12 eV, or −17 for Gd 5d and Si 3p. A shell may have gaps between its marks, so its centre is a mean and needn't be a level. Weight in a distant band can pull a mark far out, and the centre too.", "Densities of states are of both spins, and are converged to about 5%, except beside narrow peaks and in dips. Those at the Fermi level are averaged over about 0.1 eV, so beside a steep edge they take in its tail.", "The rest of the states lies in shells that aren't named, such as most elements' outer s, or in no orbital, as between the atoms. Most metals' empty p shells aren't projected on, so their neighbours' counts and shares take in part of that weight.", "The d shell of Gd is wide enough to take in part of the neighbours' states, so its weight in the filled states and at the Fermi level can be too high.", "These states are calculated without spin–orbit coupling, which would split Gd 4f.", "The remaining notes are on the crystal's structure and ground state.", "r²SCAN can choose the wrong magnetic order in a metal."], "caution": "The crystal's structure or ground state is in some doubt; see the notes after the results.", "structure": {"cell": {"a": 4.16, "c": 9.922}, "sites": [["Gd", "2a", 0, 0, 0], ["Pd", "4d", 0, 0.5, 0.25], ["Si", "4e", 0, 0, 0.3822]], "relaxed_in": "r²SCAN", "starting_structure": "a calculated one from the Materials Project"}, "values": {"filled_shells": {"Gd 5d": {"electrons_per_atom": 2.1, "centre_eV": -2.67, "lower_mark_eV": -7.8, "upper_mark_eV": -0.3}, "Gd 4f": {"electrons_per_atom": 7.0, "centre_eV": -5.32, "lower_mark_eV": -5.4, "upper_mark_eV": -5.2}, "Pd 4d": {"electrons_per_atom": 9.3, "centre_eV": -3.89, "lower_mark_eV": -5.7, "upper_mark_eV": -1.9}, "Si 3p": {"electrons_per_atom": 2.9, "centre_eV": -3.58, "lower_mark_eV": -6.5, "upper_mark_eV": -0.6}}, "states_at_the_fermi_level_per_eV_per_atom": 0.43, "mean_states_per_eV_per_atom_in_ranges_from_the_fermi_level": {"−1.5 to 0 eV": 0.54, "−0.3 to 0 eV": 0.54, "0 to 0.3 eV": 0.39, "0 to 1.5 eV": 0.34}, "shares_at_the_fermi_level_percent": {"Si 3p": 30, "Pd 4d": 29, "Gd 5d": 27, "Gd 4f": 2, "the rest": 12}, "states_at_the_fermi_level_per_eV_per_atom_of_its_element": {"Gd 5d": 0.59, "Gd 4f": 0.037, "Pd 4d": 0.31, "Si 3p": 0.32}}, "ground_state": {"method": "r²SCAN", "program": "our DFT code", "energy_above_hull_meV_per_atom": 0, "magnetic_order": "antiferromagnetic"}, "notes_on_the_results": {"notes": ["Within 1.5 eV of the Fermi level the density of states, per eV and atom and averaged over about 0.1 eV, is highest (0.72) at −0.60 eV. It stays above half of that from −1.93 to +0.33 eV, which reaches beyond those 1.5 eV. Within 1.5 eV of the Fermi level it is lowest (0.30) at +1.25 eV.", "The remaining notes are on the crystal's structure and ground state.", "Learned potentials relaxed some other structures of this formula and put them higher, and DFT didn't calculate them, so one may still be lower."]}, "run_times": {"this_property": ["Our DFT code, r²SCAN single point with density of states (10 atoms, 9×9×9 k-mesh, 17×17×17 k-mesh for the density of states, spin-polarised): 4.0 min on 16 vCPUs (AMD EPYC)."]}}